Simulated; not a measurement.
{"formula": "RbBa2OsO5", "space_group": "Immm", "property": "altermagnetism and spin splitting", "method": {"name": "r²SCAN", "program": "dft", "known_error": "Its classing of a given order agreed with a second analysis for all 137 antiferromagnets in our tests, so it is as sure as the calculated order and structure."}, "notes": ["The values leave out spin–orbit coupling.", "The remaining notes are on the crystal's structure and ground state.", "With spin–orbit coupling a gap in r²SCAN is usually too narrow, so it needn't be nearer the real one than the gap without.", "The magnetic orders were compared without spin–orbit coupling, which is strong on Os, and can change which is lowest.", "r²SCAN can choose the wrong magnetic order, or give one to a crystal that really has none."], "caution": "The crystal's structure or ground state is in some doubt; see the notes after the results.", "values": {"is_altermagnet": false, "largest_spin_moment_within_a_sphere_μB": 1.24}, "structure": {"cell": {"a": 3.946, "b": 6.488, "c": 12.027}, "sites": [["Rb", "2a", 0, 0, 0], ["Ba", "4j", 0.5, 0, 0.2753], ["Os", "2c", 0.5, 0.5, 0], ["O", "2d", 0.5, 0, 0.5], ["O", "8l", 0, 0.2095, 0.3791]], "relaxed_in": "r²SCAN", "starting_structure": "a calculated one from the Alexandria database"}, "ground_state": {"method": "r²SCAN", "program": "dft", "energy_above_hull_meV_per_atom": 14, "magnetic_order": "antiferromagnetic"}, "notes_on_the_results": {"notes": ["In the calculated order, spins are opposed in all of the Os–Os pairs at 3.95 Å. The real crystal's pattern can be another.", "It isn't an altermagnet, since a translation takes one spin's atoms to the other's, which makes the two spins' bands the same at every k-point. None of the orders that were searched is one.", "The remaining notes are on the crystal's structure and ground state.", "Without a U, the gap in r²SCAN of a compound with moments on an open d shell can be several times too narrow."]}}